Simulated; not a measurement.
{"formula": "SrY2Si3O10", "space_group": "P-1", "property": "vacancy", "of": {"defect": "Sr vacancy", "charge": 0}, "method": {"name": "r²SCAN supercell, relaxed in a fixed cell", "program": "dft", "known_error": "In 25 pure metals the vacancy's energy was 0.3 eV from the measured one on average and up to 1.1 eV off, and five vacancies other than O's in compounds with a gap were 0.2 to 1.1 eV too low; no alloy or metallic compound was checked, and of magnetic compounds only two oxides, whose O vacancies were 0.3 and 0.9 eV too high."}, "notes": ["It is in a supercell of 128 atoms that repeats every 11.7 Å.", "In the compound the chemical potential of Sr is at most its element's, and wherever it is lower, the vacancy costs less by as much.", "Only the neutral defect was calculated, though in a crystal with a gap a charged one may cost less.", "The remaining notes are on the crystal's structure and ground state.", "The gap in r²SCAN is typically 20 to 30% too narrow, by our tests."], "caution": "Some of these results are doubtful; see the notes after them.", "structure": {"cell": {"a": 6.763, "b": 6.901, "c": 9.281, "alpha": 72.31, "beta": 86.39, "gamma": 88.05}, "sites": [["Sr", "2i", 0.0977, 0.4057, 0.3179], ["Y", "2i", 0.3406, 0.237, 0.6903], ["Y", "2i", 0.3609, 0.7458, 0.9927], ["Si", "2i", 0.1651, 0.8583, 0.3319], ["Si", "2i", 0.1726, 0.2272, 0.0412], ["Si", "2i", 0.3791, 0.755, 0.6273], ["O", "2i", 0.0303, 0.2781, 0.618], ["O", "2i", 0.0329, 0.7088, 0.0371], ["O", "2i", 0.1153, 0.0855, 0.2195], ["O", "2i", 0.2397, 0.8859, 0.4883], ["O", "2i", 0.2698, 0.5445, 0.7169], ["O", "2i", 0.3184, 0.3994, 0.0656], ["O", "2i", 0.3226, 0.1029, 0.9546], ["O", "2i", 0.3308, 0.7427, 0.2506], ["O", "2i", 0.3862, 0.8945, 0.7404], ["O", "2i", 0.4116, 0.2929, 0.4482]], "relaxed_in": "r²SCAN", "starting_structure": "a measured one from the Crystallography Open Database"}, "values": {"formation_energy_with_its_atom_put_in_its_element_eV": 11.06, "the_same_with_no_atom_moved_eV": 11.89, "element_as": "fcc Sr (space group Fm-3m, ferromagnetic in r²SCAN, unlike the real metal; the moments lower that metal by about 8 meV per Sr atom)", "change_of_net_moment_muB": 2.0}, "ground_state": {"method": "r²SCAN", "program": "dft", "energy_above_hull_meV_per_atom": 0, "magnetic_order": "none"}, "notes_on_the_results": {"notes": ["Those differ slightly, which adds to the error of any difference between the runs, and can by itself fail a check.", "Relaxing moves the nearest atoms: 8 O by between 0.06 Å inwards and 0.25 Å outwards.", "The crystal's gap in r²SCAN is 5.75 eV, and the vacancy leaves 2.0 empty states in it, about 0.4 eV above the valence band.", "Many real oxides, nitrides and halides trap a hole on one or two anions beside a cation's vacancy, and a functional without exact exchange tends to spread it. So such a vacancy's empty levels may lie much deeper in the gap, and nothing here shows that it is a shallow acceptor.", "A learned potential (PET-OMat) gave DFT its first guess, and found no other low minimum by pushing the atoms around this vacancy. Four further starting structures for DFT had a new bond between two of the vacancy's anions. Those gave no clearly lower form. Also relaxed: the same site from a starting structure with bonded anions, 1.86 eV higher (its largest move is O's 1.29 Å and its shortest new contact is O–O at 1.57 Å); the same site from a starting structure with bonded anions, 2.43 eV higher (its largest move is O's 1.27 Å and its shortest new contact is O–O at 1.58 Å); the same site from a starting structure with bonded anions, 2.49 eV higher (its largest move is O's 1.47 Å, its shortest new contact is O–O at 1.56 Å and its highest filled level lies about 0.4 eV above the valence band)."]}, "run_times": {"this_property": ["The learned potential PET-OMat, relaxations of a supercell with a vacancy (127 atoms, 1 defect position): 1.9 min on 16 vCPUs (Intel Xeon).", "r²SCAN relaxation in a fixed cell, 8 runs (4 k-points): from 51 s (128 atoms, 6 steps) to 5.8 min (127 atoms, spin-polarised, 13 steps) on 16 vCPUs (Intel Xeon), summing to 18 min.", "r²SCAN single point, 14 runs: from 12 s (32 atoms, 48 k-points) to 4.4 min (127 atoms, 12 k-points, spin-polarised) on 16 vCPUs, summing to 20 min.", "r²SCAN single point (32 atoms, 16 k-points): 20 s on 4 vCPUs (Intel Xeon).", "r²SCAN single point, 4 runs (127 atoms, 4 k-points, spin-polarised): 2.9 to 5.1 min each on 16 vCPUs, summing to 17 min.", "Together these used 15 vCPU-hours.", "Its runs, timed or not, include those on the perfect crystal, but not any shared ones behind its element's energy."]}}